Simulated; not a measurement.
{"formula": "Mg(VO)2(PO4)2", "space_group": "C2/m", "property": "relaxed structure and formation energy", "method": {"name": "r²SCAN+U (U = 1 eV on V)", "program": "dft", "known_error": "On oxides and halides with a U in our tests, it missed measured formation enthalpies by 0.03 eV per atom and volumes by 1% on average. Its competing phases and elements may have used any of our builds. Put on one zero, their energies agreed within 0.13 meV per atom in nine of ten, but about one magnetic run in fifty ended in another state."}, "notes": ["A learned potential took the relaxation's first steps, and DFT finished it. No distortion of lower symmetry was looked for, except any that an order of spins or orbitals brings, so the crystal may be unstable against one.", "The hull is built from a list of measured and predicted phases of these elements, in the same method. Most of those were relaxed by a learned potential and then loosely by DFT, which in a few left the potential's cell as it was.", "The energies of the metals with a U, and of O₂, F₂ and Cl₂, each have a shift that is fitted to measured formation enthalpies.", "A label such as O1 counts that element's sites, in the structure's order.", "The formation energy is relative to hcp Mg, V's fitted energy, black P (measured enthalpies usually start from red P or else from white P, which lies higher) and O₂'s fitted energy.", "The relaxed crystal is itself among the listed phases, one from the Materials Project.", "Its gap is called direct or indirect in the zone of the magnetic cell, which is twice as large as the crystal's primitive cell and folds its bands.", "In our tests on six oxides and oxyhalides of Ti or V with one d electron, the gap in r²SCAN with a U was 0.1 to 0.7 eV too narrow in three, but about 0.8 too wide in the three whose measured gaps are only 0.1 to 0.2 eV.", "r²SCAN+U can choose the wrong magnetic order, or give one to a crystal that really has none.", "A U can give moments to a compound with one d electron that really has none, as it does the metal SrVO₃, and VO₂, whose ions really pair."], "caution": "Some of these results are doubtful; see the notes after them.", "structure": {"cell": {"a": 8.817, "b": 6.372, "c": 6.362, "beta": 101.23}, "sites": [["Mg", "2a", 0, 0, 0], ["V", "4i", 0.3273, 0, 0.7927], ["P", "4i", 0.2725, 0, 0.2645], ["O", "4i", 0.1446, 0, 0.7873], ["O", "4i", 0.3461, 0, 0.498], ["O", "4i", 0.4002, 0, 0.1266], ["O", "8j", 0.1585, 0.1854, 0.1968]], "relaxed_in": "r²SCAN+U (U = 1 eV on V)", "before_relaxation": {"source": "a calculated one from the Materials Project", "space_group": "C2/m", "cell": {"a": 8.909, "b": 6.459, "c": 6.449, "beta": 101.02}, "sites": [["Mg", "2a", 0, 0, 0], ["V", "4i", 0.3295, 0, 0.7921], ["P", "4i", 0.2724, 0, 0.2646], ["O", "4i", 0.144, 0, 0.7893], ["O", "4i", 0.346, 0, 0.4962], ["O", "4i", 0.4008, 0, 0.1275], ["O", "8j", 0.1588, 0.1845, 0.1978]]}}, "values": {"formation_energy_eV_per_atom": -2.61, "energy_above_hull_meV_per_atom": 28, "band_gap_eV": 2.12, "gap_is_direct": false, "least_direct_gap_eV": 2.18, "density_g_per_cm3": 3.3, "volume_Å3_per_atom": 11.69, "magnetic_order": "antiferromagnetic", "kind_of_order_is_decided_in_this_method": true, "net_moment_μB_per_formula_unit": 0.0, "dimensions_of_bonding": 3, "is_polar": false, "nearest_neighbours_Å": {"P–O": 1.5, "V–O": 1.6, "Mg–O": 2.03}, "neighbours": {"Mg": "6 O (2 at 2.03 and 4 at 2.06 Å) [MgO₆ octahedron, angles 70 to 110°]", "V": "6 O (1 at 1.60, 4 at 1.91 to 2.10 and 1 at 2.36 Å) [VO₆ octahedron, uneven bonds, angles 71 to 105°]", "P": "4 O (1 at 1.50 and 3 at 1.56 Å)", "O1": "1 V at 1.60 Å and 1 Mg at 2.03 Å", "O2": "1 P at 1.50 Å and 1 V at 1.91 Å (P–O–V 150°)", "O3": "1 P at 1.56 Å and 2 V at 2.10 and 2.36 Å", "O4": "1 P at 1.56 Å, 1 V at 2.01 Å and 1 Mg at 2.06 Å"}, "shortest_distances_of_other_pairs_Å": {"Mg–V": 3.4, "V–V": 3.62}, "lowest_mixture_of_other_formulas": [{"formula": "V4O5(PO4)2", "space_group": "P1", "share_of_atoms": 0.633, "formation_energy_eV_per_atom": -2.478, "structure_is_from": "the Materials Project"}, {"formula": "Mg2P2O7", "space_group": "P2_1/c", "share_of_atoms": 0.367, "formation_energy_eV_per_atom": -2.866, "structure_is_from": "the Materials Project"}], "energy_above_that_mixture_meV_per_atom": 10}, "notes_on_the_results": {"notes": ["The lowest orders that were compared lie within 1 meV per magnetic atom of each other, so in this method the crystal would order only below about 10 K, if at all, unless other pairs of spins couple more strongly.", "Through its 6 O, Mg shares edges with 2 P, and corners with 6 V. Through its 6 O, V shares an edge with 1 V, and corners with 3 Mg and 5 P. Through its 4 O, P shares an edge with 1 Mg, and corners with 5 V.", "The crystal lies 28 meV per atom above another structure of this formula, one built by analogy with a form of NiV₂P₂O₁₀, in space group P2_1/c. That structure has a formation energy of −2.638 eV per atom and 11.4 Å³ per atom, and is listed with 30 atoms in its primitive cell. On its own mesh of k-points, that structure's gap is 1.8 eV in r²SCAN+U (a full calculation may find another magnetic order, and a gap that differs by about 1 eV).", "Occupations of the d shells' natural orbitals, out of 1 for each spin, with U = 1 eV on V: V, majority 0.99, 0.37, 0.28, 0.27, 0.23 and minority 0.32, 0.22, 0.20 × 2, 0.08.", "The electrons with a U may settle in several states, and this is the lowest that a search found in this cell."]}, "run_times": {"relaxation_and_ground_state": ["r²SCAN+U single point, 5 runs (spin-polarised): from 5 s (30 atoms, 18 k-points, light settings) to 13 s (30 atoms, 128 k-points) on 16 vCPUs (AMD EPYC), summing to 38 s.", "r²SCAN+U single point, 18 runs: from 5 s (15 atoms, 36 k-points, spin-polarised, light settings) to 28 s (30 atoms, 24 k-points, spin-polarised, light settings) on 4 vCPUs, summing to 5.0 min.", "r²SCAN+U search for the lowest filling of the orbitals, 2 runs (spin-polarised, light settings): 12 s (15 atoms, 18 k-points) and 13 s (30 atoms, 9 k-points) on 4 vCPUs (Intel Xeon).", "r²SCAN+U relaxation (15 atoms, 60 k-points, spin-polarised, 6 steps): 27 s on 4 vCPUs (Intel Xeon Platinum 8488C).", "r²SCAN+U single point with band energies, 2 runs (30 atoms, 128 k-points, spin-polarised): 29 s (bands at 36 k-points) and 35 s (bands at 74 k-points) on 16 vCPUs.", "Together these used 50 vCPU-minutes."]}}